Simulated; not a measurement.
{"formula": "NaDyCu2F8", "space_group": "I422", "property": "effective masses", "method": {"name": "r²SCAN without spin–orbit coupling or phonons, as the bare bands' conductivity masses, averaged over each edge's carriers at 300 K", "program": "Our DFT code and BoltzTraP2 26.3.1"}, "notes": ["A carrier's mass is the harmonic mean over directions.", "The distance to the next band is the least at one k-point, among the states within 0.1 eV of the edge.", "Real 4f levels, which are left out, can lie within the gap, and then take the place of a band edge.", "The moments are held in their order, which a real crystal may have lost at 300 K. Another order, even of nearly the same energy, can halve or double a heavy mass.", "Values are capped at 50 mₑ. A heavier mass is only rough, and the interpolation's noise can make it far too light.", "The remaining notes are on the crystal's structure and ground state.", "Dy is calculated as trivalent, with its 4f electrons held in the core, so their moment and levels are left out. Its PAW file is pslibrary's, regenerated with an added f projector that was set by agreement with VASP.", "r²SCAN can choose the wrong magnetic order, or give one to a crystal that really has none."], "caution": "Some of these results are doubtful; see the notes after them.", "values": {"electron_mass_mₑ": "over 50", "electron_masses_by_direction_mₑ": {"in the ab plane": "over 50", "along c": "over 50"}, "electron_density_of_states_mass_mₑ": 35, "effective_density_of_conduction_states_at_300_K_per_cm3": 5.2e+21, "distance_to_the_next_conduction_band_of_its_spin_eV": 0.0, "hole_mass_mₑ": 32, "hole_masses_by_direction_mₑ": {"in the ab plane": 21, "along c": "over 50"}, "hole_density_of_states_mass_mₑ": 16, "effective_density_of_valence_states_at_300_K_per_cm3": 1.6e+21, "distance_to_the_next_valence_band_of_its_spin_eV": 0.0}, "structure": {"cell": {"a": 5.354, "c": 10.226}, "sites": [["Na", "2a", 0, 0, 0], ["Dy", "2b", 0, 0, 0.5], ["Cu", "4d", 0, 0.5, 0.25], ["F", "16k", 0.1696, 0.3105, 0.6215]], "relaxed_in": "r²SCAN", "starting_structure": "a calculated one, made by putting other elements into a structure from the Materials Project or the Crystallography Open Database and relaxing it with the learned potential PET-OMat"}, "ground_state": {"method": "r²SCAN", "program": "our DFT code", "energy_above_hull_meV_per_atom": 0, "magnetic_order_without_4f_moments": "antiferromagnetic"}, "notes_on_the_results": {"notes": ["Electrons: 100 mₑ in the ab plane and 130 along c, with a harmonic mean of 110. Their density-of-states mass, with all bands and valleys, is 35.2 mₑ. Two bands of one spin meet at the edge, to within 5 meV.", "Holes: 21.2 mₑ in the ab plane and 2400 along c, with a harmonic mean of 31.7. Their density-of-states mass, with all bands and valleys, is 16.1 mₑ. At the edge's own wavevector, the next band of its spin lies 0.11 eV lower. Among the states within 0.1 eV of the edge, that vertical distance falls to zero.", "The gap of these bands, 2.30 eV, is well under HSE06's, 5.61, but HSE06 can overstate the gaps of such compounds, so either may be the nearer.", "The magnetic cell is twice as large as the crystal's primitive cell. That folds the bands, so the next band can be the same one, brought from another wavevector.", "The remaining notes are on the crystal's structure and ground state.", "Without a U, the gap in r²SCAN of a compound with moments on an open d shell can be several times too narrow."], "on_the_method": {"known_error": "We have no test on magnets or on bands as narrow as its electrons' and holes', whose masses depend strongly on the functional, and whose real carriers often hop as small polarons."}}, "run_times": {"this_property": ["Our DFT code, r²SCAN single point with band energies, 4 runs (24 atoms, 128 k-points, spin-polarised): from 32 s (bands at 30 k-points) to 4.9 min (bands at 320 k-points) on 16 vCPUs (Intel Xeon), summing to 10 min.", "BoltzTraP2, band interpolation and Boltzmann transport (24 atoms, 12 bands, 34 irreducible k-points): 5 s on 4 vCPUs (AMD EPYC).", "Together these used 2.8 vCPU-hours."]}}